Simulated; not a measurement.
{"material": "amorphous SiO₂/largely crystalline HfO₂ with an oxide layer of 75% Dy and 25% Lu", "family": "dipole layers between amorphous silica and largely crystalline hafnia", "design": {"dopant": "Dy", "codopant": "Lu", "share": 25}, "added_cations_1e14_per_cm2": {"Dy": 5.44, "Lu": 1.81}, "method": "Learned potentials made this structure. NEP89 quenched the two films, and PET-MAD relaxed them, and then, with every mass set to 25 u, melted the middle of the stack at 5000 K, held it at 3200 K for 4.5 ps, cooled it to 1400 K in 9 ps and then to 100 K, and relaxed it. r²SCAN in our DFT code at 500 eV (PAW, Γ point, dipole correction) then relaxed it for up to 12 steps, towards 0.12 eV/Å. Atoms tagged 0 stayed where the potentials put them, and those tagged 2 moved as one body. The undoped stacks' and crystalline oxides' values were calculated beforehand in our DFT code, with the same PAW files. A threshold shift is the vacuum step of a blank, which is the same stack with a layer of HfO₂, less this stack's. The learned potential is poor for open 4f shells, so it melted Y in place of Dy, and only the DFT relaxation tells the two apart. There Dy is trivalent, with its 4f electrons held in the core, so their levels are left out of the gap.", "check_against_measurements": "This method missed its check: for six elements, differences between mean shifts were 0.32 V off, where 0.25 was allowed and predicting no change gives 0.44. That supports a large change's direction, and not its size. The other quantities are unchecked. Measured with Dy alone, in other stacks: about −0.25 V from a 1 nm cap, of which an unknown share reached the interface (Van Elshocht et al., Journal of Vacuum Science and Technology B 27, 209, 2009). No measured shift was compared for Lu.", "limits": "There is no silicon channel, gate metal or fixed charge, and the layer was put at the interface by hand. The potentials have no explicit long-range electrostatics. PET-MAD's energies favour large dipoles more than r²SCAN's do, so it probably exaggerates differences between layers. The slab's free faces can set its gap. The melt's height is fixed by an assumed volume for each oxide, which the added thickness mostly repeats.", "note": "This is one small glass. Its step scatters from glass to glass by 0.6 to 1.2 V, depending on the layer, so only the mean of many is a prediction. A state's shares are as our DFT code divides it among the atoms, and another division would give other shares.", "caution": "Some of these results are doubtful; see the notes after them.", "zero_of_the_shifts": "The blank only adds HfO₂ to HfO₂, which should shift nothing, yet its vacuum step lies 0.26 ± 0.05 V from that of the stack with no layer, for an unknown cause. So the zero of these shifts is unsure by about that much, and those from the blank were mostly more negative than the measured ones.", "threshold_shift_of_all_cells_V": {"mean": -0.38, "standard_error": 0.07, "cells": 128, "mean_from_the_stack_with_no_layer": -0.116}, "r2SCAN": {"vacuum_step_hafnia_less_silica_eV": -1.688, "slab_gap_eV": 3.897, "highest_filled_state_shares": {"O": 0.92, "Si": 0.03, "Hf": 0.01, "Dy": 0.01, "Lu": 0.03}, "lowest_empty_state_shares": {"O": 0.53, "Si": 0.01, "Hf": 0.35, "Dy": 0.1, "Lu": 0.01}, "threshold_shift_V": 0.293, "largest_force_left_eV_per_angstrom": 0.528, "dopants": {"Dy": {"effective_coordination_number": 5.43, "oxygen_bond_angstrom": 2.289, "share_of_its_oxygens_on_Si": 0.39, "share_of_its_oxygens_on_Hf": 0.61}, "Lu": {"effective_coordination_number": 5.64, "oxygen_bond_angstrom": 2.231, "share_of_its_oxygens_on_Si": 0.82, "share_of_its_oxygens_on_Hf": 0.18}}, "Si_O_Si_bridges": 40, "oxygens_on_one_Si": 16, "O_O_bonds": 0}, "structure_from_the_learned_potentials": {"cell_angstrom": [10.5, 10.5, 29.0], "elements": "O O Si O Si O O O O O Si Si O O O O O O O Si O O Si O O O O O Si O O O O Si O Si O Si O O Si O O O Si O O O Si O Si Si Si Si Si O O O O O O O O O Si Si Si Si O Si O Si O O O Hf O O O O O O O Hf Hf O O O O O Hf Hf O O O O O O Hf Hf O O Hf O Hf O O Hf Hf O Hf Hf O O Hf O Hf O O Hf O O O O O O Hf O Hf O O Hf O O O Hf O Hf Hf O O Hf Hf O O Dy O O Dy O O O O O Dy Dy O Lu O Dy Dy O O Lu", "tags": "11101100100001111100010011001010101110101001101101000000001100000111111121221212111222211121221111211111122112211222122221212222112211121122211211111111111111111111", "positions_angstrom": [[0.954, 3.399, 11.907], [10.031, 4.699, 9.214], [1.951, 0.509, 9.429], [2.556, 7.418, 8.633], [0.153, 2.124, 11.277], [4.245, 6.167, 16.285], [2.048, 0.667, 7.806], [3.734, 3.728, 5.872], [1.222, 9.602, 9.748], [0.396, 8.59, 7.588], [4.088, 7.032, 8.282], [5.14, 9.681, 6.753], [4.251, 5.845, 7.195], [4.282, 9.201, 12.296], [3.197, 1.01, 13.06], [2.308, 5.663, 18.267], [0.194, 7.281, 9.736], [10.384, 5.66, 11.582], [7.866, 5.01, 7.483], [4.957, 4.532, 6.556], [5.914, 10.472, 7.955], [8.126, 0.096, 9.355], [1.022, 4.642, 8.446], [4.654, 8.32, 7.492], [7.097, 4.244, 9.88], [6.564, 8.713, 10.082], [7.579, 8.41, 7.784], [7.849, 2.363, 8.222], [7.464, 4.442, 14.134], [9.134, 9.117, 5.711], [10.349, 1.082, 12.443], [1.551, 3.405, 7.534], [5.105, 4.027, 11.631], [1.189, 8.236, 8.936], [7.482, 3.871, 12.609], [9.75, 6.035, 10.131], [6.038, 5.127, 14.545], [7.139, 3.821, 8.302], [5.406, 0.499, 14.344], [9.204, 5.132, 5.34], [1.339, 4.91, 11.435], [6.347, 9.361, 5.678], [3.873, 10.435, 6.08], [1.918, 4.859, 9.828], [5.357, 6.515, 15.126], [7.524, 7.031, 5.597], [6.487, 7.169, 12.126], [1.089, 1.711, 10.002], [2.306, 0.413, 6.222], [3.22, 0.346, 10.46], [7.704, 5.474, 5.934], [7.001, 9.549, 8.778], [0.225, 5.644, 5.728], [2.143, 3.384, 5.992], [7.676, 8.526, 6.158], [5.615, 3.677, 7.773], [6.231, 4.824, 5.528], [2.024, 1.841, 5.489], [4.753, 6.615, 9.656], [9.248, 2.345, 10.494], [0.423, 7.21, 5.272], [0.58, 5.734, 7.321], [1.295, 9.807, 5.556], [1.266, 4.502, 5.163], [0.193, 8.676, 5.996], [3.75, 0.735, 14.574], [7.519, 7.739, 10.995], [8.016, 1.666, 9.718], [8.23, 6.541, 10.167], [6.554, 3.525, 11.242], [6.782, 1.938, 10.815], [3.112, 10.254, 11.986], [9.244, 6.762, 22.002], [5.922, 2.554, 18.06], [7.495, 9.515, 23.776], [5.747, 8.226, 23.396], [7.607, 0.516, 16.364], [2.249, 4.242, 21.812], [0.517, 5.348, 16.414], [3.998, 1.832, 23.835], [2.336, 2.974, 17.876], [8.994, 2.642, 17.886], [3.759, 8.128, 19.398], [9.251, 2.983, 23.4], [0.496, 0.398, 22.302], [5.752, 4.234, 21.816], [0.5, 1.832, 23.829], [5.786, 10.474, 18.183], [0.437, 0.062, 20.173], [3.967, 2.865, 19.842], [9.245, 8.227, 23.395], [9.339, 9.223, 19.651], [3.992, 9.516, 23.77], [7.496, 7.074, 23.823], [7.53, 2.724, 20.006], [4.015, 0.063, 20.17], [4.07, 5.375, 20.124], [5.888, 7.746, 18.195], [7.496, 5.643, 22.296], [5.706, 9.22, 19.671], [7.555, 0.07, 20.089], [9.091, 7.644, 17.8], [4.253, 6.458, 18.35], [0.513, 2.897, 19.733], [2.238, 9.47, 19.699], [3.994, 7.076, 23.822], [3.996, 4.271, 23.768], [0.337, 6.359, 18.246], [7.439, 1.254, 18.386], [0.492, 9.517, 23.767], [3.995, 5.645, 22.296], [7.226, 1.144, 14.643], [7.573, 5.313, 20.211], [7.5, 1.83, 23.837], [3.997, 0.398, 22.308], [0.498, 4.273, 23.764], [9.423, 4.039, 16.278], [5.75, 9.485, 21.818], [2.247, 6.764, 21.998], [5.751, 2.98, 23.403], [2.249, 1.512, 22.014], [7.616, 8.068, 19.986], [5.746, 6.758, 22.006], [0.37, 2.723, 15.971], [2.244, 9.488, 21.812], [9.249, 4.237, 21.813], [2.249, 2.984, 23.398], [5.75, 1.509, 22.021], [2.305, 4.038, 19.671], [9.297, 10.354, 18.013], [9.247, 1.513, 22.016], [7.498, 0.395, 22.309], [0.353, 5.42, 20.037], [4.421, 7.144, 13.926], [0.678, 8.128, 19.232], [2.245, 8.228, 23.392], [8.706, 5.251, 14.773], [5.779, 3.817, 19.709], [0.496, 5.647, 22.29], [7.501, 4.271, 23.771], [9.24, 9.488, 21.816], [9.201, 3.83, 19.747], [7.483, 6.591, 18.649], [0.497, 7.077, 23.818], [5.918, 5.238, 18.262], [8.729, 8.971, 15.982], [9.055, 5.141, 18.088], [0.048, 8.726, 14.775], [0.485, 1.45, 18.036], [3.532, 1.965, 15.61], [3.201, 9.807, 15.102], [6.523, 7.67, 15.325], [8.032, 9.985, 13.976], [8.638, 8.608, 11.722], [4.519, 6.068, 11.664], [2.216, 3.825, 15.973], [7.723, 3.068, 15.075], [5.971, 8.778, 13.45], [2.21, 0.089, 18.081], [2.288, 8.182, 14.157], [4.033, 1.392, 18.115], [1.755, 9.377, 12.44], [2.41, 5.68, 12.364], [10.053, 9.591, 12.802]]}, "structure_after_r2SCAN": {"cell_angstrom": [10.5, 10.5, 29.0], "elements": "O O Si O Si O O O O O Si Si O O O O O O O Si O O Si O O O O O Si O O O O Si O Si O Si O O Si O O O Si O O O Si O Si Si Si Si Si O O O O O O O O O Si Si Si Si O Si O Si O O O Hf O O O O O O O Hf Hf O O O O O Hf Hf O O O O O O Hf Hf O O Hf O Hf O O Hf Hf O Hf Hf O O Hf O Hf O O Hf O O O O O O Hf O Hf O O Hf O O O Hf O Hf Hf O O Hf Hf O O Dy O O Dy O O O O O Dy Dy O Lu O Dy Dy O O Lu", "tags": "11101100100001111100010011001010101110101001101101000000001100000111111121221212111222211121221111211111122112211222122221212222112211121122211211111111111111111111", "positions_angstrom": [[0.977, 3.355, 11.953], [10.056, 4.627, 9.203], [2.125, 0.369, 9.419], [2.556, 7.418, 8.633], [0.314, 1.99, 11.331], [4.838, 5.444, 15.969], [2.048, 0.667, 7.806], [3.734, 3.728, 5.872], [1.164, 9.598, 9.773], [0.396, 8.59, 7.588], [4.088, 7.032, 8.282], [5.14, 9.681, 6.753], [4.251, 5.845, 7.195], [4.498, 8.546, 11.975], [4.022, 0.615, 12.576], [3.16, 4.736, 17.776], [0.298, 7.2, 9.745], [10.442, 5.622, 11.557], [7.866, 5.01, 7.483], [4.957, 4.532, 6.556], [5.914, 10.472, 7.955], [8.207, 0.038, 9.24], [1.022, 4.642, 8.446], [4.654, 8.32, 7.492], [7.109, 4.208, 9.872], [6.581, 8.695, 10.069], [7.579, 8.41, 7.784], [7.849, 2.363, 8.222], [8.175, 4.119, 13.925], [9.134, 9.117, 5.711], [10.2, 0.975, 12.508], [1.551, 3.405, 7.534], [5.437, 3.855, 11.82], [1.189, 8.236, 8.936], [8.059, 3.783, 12.35], [9.801, 5.978, 10.09], [6.731, 4.67, 14.394], [7.139, 3.821, 8.302], [6.343, 0.286, 13.743], [9.204, 5.132, 5.34], [1.402, 4.875, 11.428], [6.347, 9.361, 5.678], [3.873, 10.435, 6.08], [1.942, 4.792, 9.823], [5.916, 5.996, 14.86], [7.524, 7.031, 5.597], [6.825, 7.037, 11.99], [1.558, 1.492, 10.405], [2.306, 0.413, 6.222], [3.538, -0.126, 10.078], [7.704, 5.474, 5.934], [7.001, 9.549, 8.778], [0.225, 5.644, 5.728], [2.143, 3.384, 5.992], [7.676, 8.526, 6.158], [5.615, 3.677, 7.773], [6.231, 4.824, 5.528], [2.024, 1.841, 5.489], [4.818, 6.568, 9.595], [9.639, 2.113, 10.216], [0.423, 7.21, 5.272], [0.58, 5.734, 7.321], [1.295, 9.807, 5.556], [1.266, 4.502, 5.163], [0.193, 8.676, 5.996], [4.697, 0.414, 14.053], [7.678, 7.692, 10.779], [8.229, 1.591, 9.622], [8.29, 6.446, 9.942], [6.853, 3.425, 11.275], [7.144, 1.851, 10.852], [3.587, 9.835, 11.631], [10.141, 5.886, 21.477], [6.812, 1.794, 17.508], [8.391, 8.638, 23.25], [6.644, 7.349, 22.871], [8.62, 0.127, 15.725], [3.146, 3.366, 21.287], [1.377, 4.783, 15.916], [4.895, 0.956, 23.309], [3.209, 2.136, 17.392], [9.902, 1.95, 17.343], [4.59, 7.344, 18.927], [10.147, 2.107, 22.875], [1.393, -0.478, 21.776], [6.649, 3.357, 21.29], [1.397, 0.956, 23.304], [6.75, 9.681, 17.573], [1.311, -0.758, 19.648], [4.878, 2.028, 19.288], [10.142, 7.35, 22.869], [10.203, 8.452, 19.098], [4.888, 8.64, 23.245], [8.392, 6.198, 23.297], [8.431, 1.903, 19.458], [4.933, -0.726, 19.606], [4.934, 4.519, 19.652], [6.727, 6.943, 17.771], [8.393, 4.766, 21.771], [6.614, 8.476, 19.128], [8.439, -0.74, 19.542], [9.942, 6.943, 17.349], [5.09, 5.666, 17.975], [1.381, 2.061, 19.192], [3.112, 8.728, 19.153], [4.89, 6.2, 23.297], [4.893, 3.395, 23.243], [1.212, 5.612, 17.784], [8.349, 0.522, 17.814], [1.389, 8.641, 23.241], [4.891, 4.769, 21.771], [8.272, 0.708, 13.943], [8.458, 4.486, 19.685], [8.397, 0.954, 23.312], [4.894, -0.478, 21.783], [1.395, 3.396, 23.238], [10.307, 3.418, 15.777], [6.647, 8.608, 21.292], [3.144, 5.888, 21.473], [6.647, 2.104, 22.877], [3.146, 0.636, 21.489], [8.501, 7.26, 19.508], [6.643, 5.882, 21.48], [1.307, 2.17, 15.475], [3.14, 8.612, 21.287], [10.145, 3.361, 21.287], [3.146, 2.108, 22.873], [6.646, 0.633, 21.496], [3.18, 3.157, 19.178], [10.119, 9.633, 17.468], [10.144, 0.636, 21.491], [8.395, -0.481, 21.784], [1.244, 4.598, 19.553], [4.856, 6.653, 13.778], [1.6, 7.362, 18.683], [3.142, 7.352, 22.866], [9.419, 4.902, 14.58], [6.673, 2.999, 19.17], [1.392, 4.771, 21.765], [8.398, 3.394, 23.245], [10.137, 8.611, 21.29], [10.094, 3.032, 19.216], [8.353, 5.822, 18.158], [1.394, 6.2, 23.293], [6.768, 4.465, 17.77], [9.394, 8.404, 15.54], [9.968, 4.416, 17.614], [0.664, 8.341, 14.29], [1.382, 0.747, 17.39], [4.448, 1.547, 15.149], [4.328, 9.399, 14.55], [6.994, 7.207, 15.084], [8.598, 9.267, 13.618], [8.951, 8.558, 11.17], [4.819, 5.904, 11.556], [3.164, 3.373, 15.674], [8.559, 2.655, 14.638], [6.272, 8.486, 13.465], [3.084, -0.689, 17.508], [2.793, 7.855, 13.726], [4.931, 0.612, 17.527], [2.155, 9.282, 12.21], [2.555, 5.687, 12.254], [10.474, 9.246, 12.337]]}, "notes_on_the_results": {"known_limit": "Where our DFT code holds a lanthanide's 4f shell in the core, it uses pslibrary's PAW files with an added f projector. That projector was set by agreement with VASP, so a repeat in VASP isn't wholly independent. "}, "run_times": ["melt and quench of 2 cells with the learned potential PET-MAD, 64 runs (164 atoms): 1,991 to 6,834 s each on 4 vCPUs (AMD EPYC, Intel Xeon).", "r²SCAN relaxation in our DFT code, 128 runs (164 atoms): 151 to 884 s each on 16 vCPUs (AMD EPYC, Intel Xeon).", "HSE06 single point in our DFT code, 4 runs (164 atoms): 485 to 964 s each on 16 vCPUs (AMD EPYC, Intel Xeon)."]}